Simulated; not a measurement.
{"material": "amorphous Al₀.₉Nb₀.₁O₁.₆ on GaN", "family": "amorphous insulators on GaN and silicon carbide", "design": {"channel": "GaN", "host": "Al", "guest": "Nb", "share": 0.1, "nitrogen": 0}, "what": "one cell of amorphous Al₀.₉Nb₀.₁O₁.₆", "formula": "Al41Nb5O74", "method": "Quenched from the melt with the learned potential PET-MAD, which also gave the vibrations, and relaxed with its cell in r²SCAN (our DFT code). The gap with vibrations is from one snapshot, so its difference from the gap at rest is noisy. A gap is at Γ. It passes over one filled level for every 20 anions, and up to as many empty ones that are spread over fewer than ten atoms. The number of empty levels that are passed over is 4 in r²SCAN, 1 in HSE06, and in dielectric-dependent PBE0 1 at rest and 1 in the snapshot. So those four gaps may not all end on the same level. With 1 empty level passed over in each, and the same filled ones, the gaps would be 4.14, 5.26, 6.94 and 6.61 eV. Our DFT code is version 0.2.0, and VASP is version 6.6.1, in our patched build r10. PET-MAD gives forces in two ways, as the gradient of its energy and by a quicker direct prediction, which needn't agree with it. This cell was quenched with the gradient, and the glasses in the method's own check against measurements with the direct forces. The optical permittivity is from r²SCAN in VASP.", "check_against_measurements": {"summary": "Barriers for holes were compared with 18 photoemission values from three groups, mostly of simple oxides on GaN. A change of insulator within one group's values was 0.63 eV off, against 1.03 eV for predicting no change, but among the metal oxides alone it was hardly better than predicting no change. Barriers for electrons failed the same check (1.6 eV off, no better than no change), and oxynitrides, the interface's own dipole and the other properties are unchecked.", "properties": {"barrier for holes": {"bar": "missed, with an error in a change of 0.63 eV, where 0.5 was allowed and predicting no change gives 1.03", "least_change_taken_as_resolved": "0.65 eV"}}, "failed": {"barrier for electrons": "an error in a change of 1.63 eV, against a bar of 0.50 and 1.60 for predicting no change"}}, "known_limit": "Against 12 measured cases on GaN and SiC, ten of this method's conduction edges were within about 0.8 eV, as often high as low. MgO's was about 3 eV too low, and that of an oxide of Al and Ti 1.5 eV too high. So a change in the barrier for electrons between insulators was no better than predicting none.", "caveats": ["By our own rule, a cell is partly crystallised if its cations' strongest Bragg peak is over half a perfect crystal's. Glassy ones have 0.15 to 0.4 of it, and some lie between.", "The hybrid's gaps of these glasses can miss those of real films by about 2 eV either way. Silica's is 9.9 eV against a measured 8.9 (Afanas'ev and Stesmans, 2000), and MgO's barriers on GaN are 2.3 eV for holes and 0.1 for electrons, against a measured 1.2 and 2.8 (Supardan and colleagues, 2019)."], "quench_ps": 13.8, "partly_crystallised": false, "density_g_cm3": 3.194, "optical_permittivity_zz": 2.903, "gap_ev": {"r2scan": 4.301, "hse06": 5.258, "dielectric_dependent_pbe0": 6.942, "dielectric_dependent_pbe0_with_vibrations": 6.614}, "cations": {"Al": {"anions_around": 4.488, "median_bond_angstrom": 1.805}, "Nb": {"anions_around": 5.4, "median_bond_angstrom": 1.911}}, "largest_force_left_ev_angstrom": 0.045, "structure_from_learned_potential": {"lattice_angstrom": [[11.271, 0.0, 0.0], [0.0, 11.271, 0.0], [0.0, 0.0, 11.271]], "sites_fractional": [["O", 0.1491, 0.8133, 0.8826], ["O", 0.6805, 0.6501, 0.3813], ["O", 0.4817, 0.1465, 0.3955], ["O", 0.3088, 0.2994, 0.4971], ["Al", 0.5702, 0.0223, 0.4156], ["O", 0.696, 0.5921, 0.587], ["Al", 0.4042, 0.8817, 0.1328], ["O", 0.5272, 0.4113, 0.4586], ["Al", 0.7593, 0.7041, 0.945], ["O", 0.0182, 0.8926, 0.0362], ["O", 0.2933, 0.6922, 0.4253], ["O", 0.8331, 0.9959, 0.1683], ["Al", 0.9991, 0.7548, 0.8926], ["O", 0.2626, 0.5953, 0.8749], ["Al", 0.7406, 0.8875, 0.7849], ["O", 0.6645, 0.3977, 0.7344], ["Al", 0.6025, 0.0803, 0.648], ["Al", 0.1704, 0.0901, 0.7854], ["Al", 0.9141, 0.5206, 0.8352], ["Al", 0.1795, 0.7178, 0.5253], ["Nb", 0.1114, 0.987, 0.4167], ["O", 0.1263, 0.3216, 0.1036], ["Al", 0.9602, 0.0176, 0.9466], ["Al", 0.8473, 0.3853, 0.2689], ["O", 0.9114, 0.6691, 0.0018], ["Al", 0.8333, 0.6871, 0.3663], ["Al", 0.0411, 0.3367, 0.6862], ["O", 0.6482, 0.815, 0.9079], ["Al", 0.3984, 0.5127, 0.8524], ["O", 0.9808, 0.433, 0.943], ["O", 0.5619, 0.3759, 0.0999], ["Al", 0.1765, 0.3076, 0.4308], ["O", 0.5338, 0.2232, 0.6204], ["O", 0.2628, 0.0182, 0.468], ["O", 0.069, 0.9396, 0.2653], ["O", 0.0432, 0.3514, 0.5225], ["Al", 0.6617, 0.5516, 0.7331], ["Al", 0.5035, 0.7382, 0.6931], ["O", 0.4946, 0.7027, 0.542], ["O", 0.9096, 0.7387, 0.2328], ["O", 0.5186, 0.6035, 0.7748], ["O", 0.023, 0.6285, 0.7986], ["Al", 0.5348, 0.3129, 0.7452], ["Al", 0.9596, 0.2008, 0.478], ["O", 0.9513, 0.4657, 0.1789], ["O", 0.0182, 0.038, 0.8017], ["O", 0.481, 0.6169, 0.2513], ["O", 0.2702, 0.9785, 0.1312], ["O", 0.4367, 0.9768, 0.9855], ["O", 0.1322, 0.4341, 0.3407], ["O", 0.6911, 0.0417, 0.5195], ["Al", 0.0325, 0.4966, 0.4539], ["Nb", 0.5579, 0.5398, 0.1227], ["O", 0.4114, 0.4044, 0.7324], ["O", 0.6494, 0.8027, 0.6733], ["O", 0.574, 0.8595, 0.4126], ["O", 0.9377, 0.0374, 0.4611], ["O", 0.9998, 0.1418, 0.0272], ["O", 0.0937, 0.8448, 0.4964], ["Nb", 0.4436, 0.7361, 0.3725], ["Al", 0.8075, 0.1418, 0.2529], ["Al", 0.6567, 0.7484, 0.5164], ["Nb", 0.6737, 0.4766, 0.4501], ["O", 0.8101, 0.8059, 0.4685], ["Al", 0.1317, 0.4593, 0.1839], ["O", 0.6714, 0.0728, 0.2882], ["Al", 0.2588, 0.8315, 0.7695], ["O", 0.3088, 0.1663, 0.7163], ["O", 0.3087, 0.3697, 0.9079], ["O", 0.3777, 0.2143, 0.0691], ["O", 0.8734, 0.2465, 0.3559], ["O", 0.897, 0.5417, 0.3916], ["O", 0.7657, 0.3614, 0.5235], ["O", 0.8355, 0.9529, 0.6722], ["O", 0.6116, 0.0094, 0.7973], ["O", 0.9304, 0.2059, 0.6363], ["Al", 0.8818, 0.0862, 0.7361], ["Al", 0.2712, 0.6159, 0.0404], ["Al", 0.1636, 0.5869, 0.7431], ["Al", 0.9494, 0.8898, 0.1828], ["O", 0.8594, 0.8083, 0.8541], ["O", 0.8144, 0.0313, 0.8876], ["O", 0.817, 0.2594, 0.922], ["Al", 0.6609, 0.9972, 0.1504], ["Al", 0.6979, 0.1447, 0.89], ["O", 0.4473, 0.5691, 0.0], ["Al", 0.3341, 0.0488, 0.6074], ["O", 0.2298, 0.9647, 0.6973], ["Al", 0.5229, 0.9068, 0.8817], ["O", 0.286, 0.4758, 0.1288], ["O", 0.5594, 0.2386, 0.8812], ["O", 0.0872, 0.599, 0.5485], ["Al", 0.82, 0.9523, 0.5202], ["Al", 0.4588, 0.268, 0.4831], ["O", 0.1191, 0.6107, 0.1196], ["Al", 0.3246, 0.0756, 0.0251], ["O", 0.8254, 0.2696, 0.1559], ["O", 0.5624, 0.8835, 0.1449], ["Nb", 0.939, 0.2947, 0.0256], ["O", 0.7055, 0.4438, 0.2848], ["O", 0.6871, 0.6218, 0.0674], ["O", 0.7361, 0.1723, 0.7261], ["O", 0.6388, 0.1182, 0.0476], ["Al", 0.789, 0.3166, 0.673], ["O", 0.1212, 0.2426, 0.7822], ["O", 0.4782, 0.9994, 0.5914], ["O", 0.2371, 0.7117, 0.6727], ["Al", 0.2702, 0.3196, 0.7596], ["O", 0.9076, 0.4141, 0.7202], ["Al", 0.9642, 0.6186, 0.1349], ["Al", 0.2738, 0.3386, 0.0519], ["O", 0.101, 0.1721, 0.4094], ["O", 0.3012, 0.7723, 0.06], ["O", 0.7702, 0.5857, 0.8386], ["Al", 0.5335, 0.2384, 0.0358], ["O", 0.1691, 0.4364, 0.7059], ["O", 0.4174, 0.8278, 0.7909], ["O", 0.2107, 0.0379, 0.929], ["O", 0.3799, 0.8539, 0.2865], ["Al", 0.1881, 0.8926, 0.0203]]}, "structure_after_r2scan": {"lattice_angstrom": [[11.029, -0.03, 0.052], [-0.03, 11.207, 0.187], [0.052, 0.187, 11.589]], "sites_fractional": [["O", 0.1457, 0.8105, 0.882], ["O", 0.6728, 0.6605, 0.3839], ["O", 0.4855, 0.1592, 0.4044], ["O", 0.3089, 0.308, 0.502], ["Al", 0.5678, 0.0287, 0.4209], ["O", 0.7012, 0.5948, 0.586], ["Al", 0.4066, 0.8721, 0.13], ["O", 0.5326, 0.4211, 0.4665], ["Al", 0.7578, 0.6983, 0.9433], ["O", 0.0212, 0.8958, 0.0411], ["O", 0.2983, 0.6876, 0.429], ["O", 0.8345, 0.0002, 0.1747], ["Al", 0.998, 0.7441, 0.8876], ["O", 0.262, 0.5931, 0.8745], ["Al", 0.7397, 0.883, 0.7825], ["O", 0.6655, 0.3985, 0.7314], ["Al", 0.6041, 0.0814, 0.648], ["Al", 0.173, 0.0888, 0.7843], ["Al", 0.9118, 0.5102, 0.8329], ["Al", 0.1825, 0.7179, 0.5259], ["Nb", 0.1137, 0.9945, 0.4164], ["O", 0.1174, 0.3192, 0.1107], ["Al", 0.9628, 0.0128, 0.9429], ["Al", 0.8404, 0.3807, 0.2595], ["O", 0.9106, 0.6717, 0.0044], ["Al", 0.8306, 0.7002, 0.3659], ["Al", 0.044, 0.3357, 0.679], ["O", 0.6451, 0.808, 0.9035], ["Al", 0.4, 0.5107, 0.8559], ["O", 0.9761, 0.4316, 0.9474], ["O", 0.5654, 0.3698, 0.1005], ["Al", 0.1782, 0.3173, 0.4304], ["O", 0.536, 0.2267, 0.6244], ["O", 0.2656, 0.0286, 0.4704], ["O", 0.0721, 0.9506, 0.2689], ["O", 0.0419, 0.3575, 0.5199], ["Al", 0.663, 0.5538, 0.7298], ["Al", 0.4984, 0.7399, 0.6916], ["O", 0.4928, 0.7061, 0.5453], ["O", 0.9108, 0.7461, 0.2329], ["O", 0.5174, 0.6039, 0.7736], ["O", 0.0216, 0.6214, 0.798], ["Al", 0.5354, 0.3101, 0.748], ["Al", 0.9573, 0.2071, 0.4757], ["O", 0.9483, 0.475, 0.1882], ["O", 0.0198, 0.0337, 0.801], ["O", 0.4815, 0.6128, 0.2483], ["O", 0.2703, 0.9697, 0.1246], ["O", 0.4428, 0.9719, 0.9854], ["O", 0.1315, 0.4428, 0.3392], ["O", 0.6932, 0.0486, 0.5198], ["Al", 0.0296, 0.5049, 0.4506], ["Nb", 0.5552, 0.534, 0.1248], ["O", 0.412, 0.4037, 0.7416], ["O", 0.6495, 0.802, 0.6731], ["O", 0.5698, 0.866, 0.4151], ["O", 0.9406, 0.0419, 0.4634], ["O", 0.0059, 0.1384, 0.0154], ["O", 0.099, 0.8477, 0.4929], ["Nb", 0.4505, 0.7324, 0.3715], ["Al", 0.8049, 0.1395, 0.2561], ["Al", 0.6549, 0.7522, 0.5199], ["Nb", 0.6831, 0.4839, 0.4509], ["O", 0.8093, 0.8129, 0.469], ["Al", 0.1264, 0.4591, 0.1841], ["O", 0.664, 0.0714, 0.2874], ["Al", 0.2535, 0.8321, 0.7668], ["O", 0.3119, 0.1675, 0.7174], ["O", 0.2997, 0.3644, 0.9115], ["O", 0.376, 0.2086, 0.0686], ["O", 0.8676, 0.2467, 0.3534], ["O", 0.8901, 0.5569, 0.4002], ["O", 0.773, 0.3633, 0.5241], ["O", 0.835, 0.9546, 0.6721], ["O", 0.6097, 0.0069, 0.7945], ["O", 0.9346, 0.2037, 0.6319], ["Al", 0.8843, 0.085, 0.7352], ["Al", 0.2735, 0.6108, 0.037], ["Al", 0.1663, 0.5848, 0.7453], ["Al", 0.9565, 0.8982, 0.1845], ["O", 0.8603, 0.8026, 0.8475], ["O", 0.8139, 0.0253, 0.8866], ["O", 0.8115, 0.2544, 0.9242], ["Al", 0.6605, 0.9951, 0.1545], ["Al", 0.6961, 0.1381, 0.8904], ["O", 0.4475, 0.5637, 0.999], ["Al", 0.3337, 0.0543, 0.6075], ["O", 0.2262, 0.9668, 0.6943], ["Al", 0.5198, 0.9019, 0.8792], ["O", 0.2849, 0.469, 0.1265], ["O", 0.5581, 0.2353, 0.8828], ["O", 0.0866, 0.5995, 0.5463], ["Al", 0.8214, 0.9556, 0.524], ["Al", 0.4618, 0.2772, 0.4901], ["O", 0.1198, 0.6114, 0.1158], ["Al", 0.3274, 0.0701, 0.0212], ["O", 0.8249, 0.2659, 0.1546], ["O", 0.5674, 0.875, 0.1464], ["Nb", 0.9364, 0.2866, 0.0221], ["O", 0.7034, 0.4494, 0.2869], ["O", 0.6857, 0.6168, 0.0663], ["O", 0.7385, 0.1724, 0.7285], ["O", 0.6394, 0.1137, 0.0477], ["Al", 0.789, 0.3166, 0.6702], ["O", 0.1186, 0.2405, 0.7798], ["O", 0.4789, 0.0015, 0.5921], ["O", 0.2351, 0.7135, 0.6727], ["Al", 0.2689, 0.319, 0.7659], ["O", 0.9093, 0.4079, 0.7221], ["Al", 0.9626, 0.6266, 0.1377], ["Al", 0.2679, 0.3324, 0.0543], ["O", 0.1019, 0.1821, 0.4071], ["O", 0.3054, 0.7665, 0.0539], ["O", 0.7684, 0.5804, 0.8397], ["Al", 0.5352, 0.2359, 0.0351], ["O", 0.1711, 0.4369, 0.7053], ["O", 0.4135, 0.8279, 0.7892], ["O", 0.2167, 0.0321, 0.9231], ["O", 0.3789, 0.8433, 0.2807], ["Al", 0.1902, 0.886, 0.0158]]}, "run_times": ["r²SCAN and HSE06 on the channel's crystal in our DFT code (4 atoms): 11 s on 16 vCPUs (Intel Xeon).", "melt and quench of the insulator on the channel with PET-MAD, 10 runs (302 atoms): 1,630 to 3,047 s each on 16 vCPUs (AMD EPYC).", "r²SCAN relaxation of the stack in our DFT code, 10 runs (392 atoms): 337 to 1,024 s each on 16 vCPUs (AMD EPYC, Intel Xeon).", "melt, quench and vibrations of the glass with PET-MAD, on its energy's gradient, 6 runs (120 atoms): 4,209 to 6,207 s each on 4 vCPUs (AMD EPYC).", "r²SCAN relaxation of the glass in our DFT code, 6 runs (120 atoms): 85 to 287 s each on 16 vCPUs (AMD EPYC, Intel Xeon).", "levels of the glass in our DFT code, once with HSE06 and twice with dielectric-dependent PBE0, 6 runs (120 atoms): 135 to 245 s each on 16 vCPUs (AMD EPYC)."]}